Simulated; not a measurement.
{"formula": "CuPuZrS4", "space_group": "Imma", "property": "Bader charges", "method": {"name": "r²SCAN, with Bader's analysis of the density", "program": "our DFT code", "known_error": "In our tests on over 100 crystals, our DFT code's and VASP's mean charges of an element differed by 0.01 e in the median, and by about 0.3 e at most, in perchlorates, where our DFT code's match a calculation with all the electrons."}, "notes": ["A Bader charge is not an oxidation state: in a salt it's usually smaller, and in an alloy it also counts how the atoms share the space.", "Our own script averages the atoms' charges, and gives any maximum of the density on a bond between two like atoms of a non-metal or metalloid to those atoms.", "Electrons between the atoms, as in an electride, count as an atom's unless the density has a maximum there.", "The values leave out spin–orbit coupling.", "The remaining notes are on the crystal's structure and ground state.", "A partly filled 5f shell has several states in r²SCAN, and a calculation can end in one that is up to 0.1 eV per atom above the lowest, with another gap and another ranking of the magnetic orders.", "r²SCAN puts the filled 5f levels of plutonium too high and the empty ones too low, which can close a gap, and then makes its magnetic order unreliable.", "r²SCAN can give a metal moments that are too large, or that the real one lacks, and can choose the wrong order."], "caution": "The crystal's structure or ground state is in some doubt; see the notes after the results.", "values": {"mean_charges_e": {"Cu": 0.63, "Pu": 1.8, "Zr": 2.13, "S": -1.14}, "mean_basin_volumes_Å3": {"Cu": 15.4, "Pu": 19.6, "Zr": 12.8, "S": 27.0}}, "structure": {"cell": {"a": 7.444, "b": 7.75, "c": 10.793}, "sites": [["Cu", "4e", 0, 0.25, 0.6236], ["Pu", "4a", 0, 0, 0], ["Zr", "4c", 0.25, 0.25, 0.25], ["S", "8h", 0, 0.0143, 0.2562], ["S", "8i", 0.2413, 0.25, 0.4872]], "relaxed_in": "r²SCAN", "starting_structure": "a calculated one from the Alexandria database"}, "ground_state": {"method": "r²SCAN", "program": "our DFT code", "energy_above_hull_meV_per_atom": 53, "magnetic_order": "ferromagnetic", "kind_of_order_is_decided_in_this_method": false}, "notes_on_the_results": {"notes": ["The remaining notes are on the crystal's structure and ground state.", "The ground state's moments on plutonium are the spins alone, without the orbital moments that spin–orbit coupling brings. The real moments on plutonium, and their order, may be quite different, or they may vanish.", "The magnetic order is undecided, since the states that were compared may fill their orbitals differently.", "Spin–orbit coupling takes the ground state's density of states at the Fermi level from 0.21 to 0.27 per eV per atom."]}, "run_times": {"this_property": ["Our DFT code, r²SCAN single point with Bader charges (14 atoms, 300 k-points, spin-polarised): 6.2 min on 16 vCPUs (Intel Xeon)."]}}